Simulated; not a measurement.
{"formula": "DyBi2O4Br", "space_group": "P4/mmm", "property": "quasiparticle band gap", "method": {"name": "G₀W₀ from r²SCAN, without phonons or spin–orbit coupling, but for the values that name the coupling", "program": "our DFT code", "known_error": "In our tests on nine simple compounds of Tl, Pb or Bi, G₀W₀ from r²SCAN was 0.3 eV too wide on average with spin–orbit coupling."}, "notes": ["The 4f electrons of Dy are held in the core, so this is the gap between the other bands, and any 4f level inside it is missed. There is no harder PAW file with that core, so every run has the usual one for Dy.", "Spin–orbit coupling on Bi can narrow the gap by tenths of an eV or more where its p or d states form a band edge, above all a degenerate one.", "Excitons absorb light below this gap: by some tens of meV in a covalent semiconductor, by up to several tenths of an eV in an oxide, and by 1 to 4 eV where molecular ions or separate groups, such as NO₂⁻ or VO₄³⁻, hold them.", "Our DFT code gives the quasiparticle levels, and our own scripts extrapolate them in plane waves and k-points and interpolate them onto a denser mesh of k-points.", "The remaining notes are on the crystal's structure and ground state.", "Dy is calculated as trivalent, with its 4f electrons held in the core, so their moment and levels are left out. Its PAW file is pslibrary's, regenerated with an added f projector that was set by agreement with VASP.", "The ground state's values with spin–orbit coupling are our DFT code's without it, plus the changes that VASP finds in r²SCAN, since our DFT code can't add it with our PAW files that hold 4f electrons in the core."], "caution": "Some of these results are doubtful; see the notes after them.", "values": {"band_gap_eV": 2.74, "gap_type": "indirect", "valence_top_at": "R", "conduction_bottom_at": "Γ", "least_direct_gap_eV": 3.14, "least_direct_gap_at": "Γ", "numerical_error_eV": 0.08, "quasiparticle_weight_at_valence_top": 0.78, "quasiparticle_weight_at_conduction_bottom": 0.83, "gap_between_the_same_states_in_r²SCAN_eV": 1.81, "gap_between_the_same_states_with_bare_exchange_eV": 8.3, "band_gap_with_spin_orbit_eV": 2.56, "least_direct_gap_with_spin_orbit_eV": 2.98}, "structure": {"cell": {"a": 3.876, "c": 9.256}, "sites": [["Dy", "1a", 0, 0, 0], ["Bi", "2h", 0.5, 0.5, 0.2677], ["O", "4i", 0, 0.5, 0.1485], ["Br", "1b", 0, 0, 0.5]], "relaxed_in": "r²SCAN", "starting_structure": "a measured one from the Crystallography Open Database"}, "ground_state": {"method": "r²SCAN", "program": "our DFT code", "energy_above_hull_meV_per_atom": 0, "band_gap_eV": 1.81, "band_gap_with_spin_orbit_eV": 1.63, "magnetic_order_without_4f_moments": "none"}, "notes_on_the_results": {"notes": ["On 64 k-points, with the screening and the empty bands cut off at 100 eV, G₀W₀'s gap is an unconverged 2.31 eV. Extrapolating the mesh, from 16 and 64 points, changes that by +0.01 eV. Extrapolating the basis, by runs with harder PAW files and cutoffs of up to 260 eV on a coarser mesh, and by a remainder that is fitted to higher cutoffs in small cells, changes it by +0.42 eV. The numerical error is about ±0.08 eV, mostly from the basis.", "The gap with spin–orbit coupling is G₀W₀'s, less the 0.18 eV that the coupling takes from the gap in VASP's r²SCAN on this structure. That is only an estimate, and may be too wide, since VASP's band edges weren't searched for. The least direct gap with it is estimated in the same way. The coupling can't be added in our DFT code, since our PAW files with 4f electrons in the core are only scalar-relativistic.", "The remaining notes are on the crystal's structure and ground state.", "The ground state's band edges weren't searched for again with spin–orbit coupling, so its gap with that may be too wide."]}, "run_times": {"this_property": ["Our DFT code, G₀W₀@r²SCAN quasiparticle energies with their ground state, 6 runs (8 atoms): from 7 s (4 k-points, 352 bands, 100 eV screening cutoff) to 37 s (64 k-points, 352 bands, 100 eV screening cutoff) on 4 vCPUs (AMD EPYC), summing to 2.2 min.", "Our DFT code, r²SCAN single point with band energies (8 atoms, 72 k-points, bands at 6 k-points): 6 s on 4 vCPUs (AMD EPYC).", "Together these used 9.1 vCPU-minutes."]}}